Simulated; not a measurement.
{"formula": "Ca2Zn3Si", "space_group": "Fmmm", "property": "surface energy and work function", "of": {"face": "(1 1 1)", "termination": "2 Zn, with 2 Ca at 0.41 Å beneath it as cut"}, "method": {"name": "r²SCAN on a slab", "program": "dft", "known_error": "In our r²SCAN tests, work functions were 0.2 eV too low on average and up to 0.7 (37 faces of 16 crystals), and five elements' mean surface energies within 21% of measurement; compounds' are untested."}, "notes": ["The surface stress is rough: in our test on one face of a metal, it went from 0.8 to 1.9 N/m with the mesh and the thickness.", "The cut breaks 21.4 Ca–Zn (3.13 to 3.15 Å), 4.3 Ca–Si (3.16 Å), 4.3 Zn–Zn (2.59 Å) and 2.1 Ca–Ca (3.63 Å) bonds per nm², for the two new faces together.", "The slab is bare and stoichiometric. A learned potential (PET-OMat) chose its cut and starting positions, from which r²SCAN relaxed it, with its middle held. A reconstruction may have been missed, and no other thickness was tried."], "values": {"surface_energy_J_per_m2": 0.9, "work_function_eV": 3.3, "tensile_surface_stress_averaged_over_directions_N_per_m": 0.3, "outer_atoms_move_out_from_slab_middle_A": {"Zn": -0.21}}, "structure": {"cell": {"a": 7.467, "b": 8.794, "c": 15.146}, "sites": [["Ca", "8f", 0.25, 0.25, 0.25], ["Ca", "8g", 0.2429, 0, 0], ["Zn", "8i", 0, 0, 0.1691], ["Zn", "16m", 0, 0.2451, 0.4163], ["Si", "8i", 0, 0, 0.3354]], "relaxed_in": "r²SCAN", "starting_structure": "a calculated one from the Alexandria database", "slab": {"atoms": 24, "thickness_A": 10.7, "surface_cell": {"a": 5.77, "b": 8.44, "gamma": 106.6}}}, "ground_state": {"method": "r²SCAN", "program": "dft", "energy_above_hull_meV_per_atom": 40, "magnetic_order": "none"}, "notes_on_the_results": {"notes": ["Another cut of this face gives 0.89 J/m²."]}, "run_times": {"this_property": ["The learned potential PET-OMat, first guess at the structure, which DFT may not use (12 atoms): 9 s on 4 vCPUs (Intel Xeon).", "The learned potential PET-OMat, screening and relaxations of candidate slabs, 4 runs (at most 112 atoms): from 80 s (1 face) to 8.4 min (13 faces) on 16 vCPUs, summing to 15 min.", "r²SCAN relaxation in a fixed cell, 6 runs (cell with vacuum): from 21 s (48 atoms, 25 k-points, 5 steps) to 87 s (48 atoms, 25 k-points, 4 steps) on 16 vCPUs, summing to 5.6 min.", "r²SCAN single point, 9 runs: from 26 s (12 atoms, 840 k-points) to 2.6 min (24 atoms, 504 k-points) on 16 vCPUs, summing to 9.7 min.", "r²SCAN single point (12 atoms, 910 k-points): 2.8 min on 4 vCPUs (Intel Xeon 6975P-C).", "Together these used 8.2 vCPU-hours.", "These runs were for 6 cuts of its faces together."]}}